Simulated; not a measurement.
{"formula": "Rb2Li2GeO4", "space_group": "P-1", "property": "surface energy and band edges", "of": {"face": "(1 0 1)", "termination": "Li, with 2 Rb at 0.43 Å beneath it as cut"}, "method": {"name": "r²SCAN on a slab, with HSE06 for the band edges that are marked so", "program": "dft", "known_error": "In our tests on ten faces, ionisation energies were on average 0.4 eV off in HSE06 and 0.8 in r²SCAN, and up to 1.1 and 1.7 too low (MgO), and seven faces' affinities 0.3 and 0.4 eV off on average, and up to 0.9 and 1.2; the surface energy is untested."}, "notes": ["The cut breaks 15.5 Rb–O (2.90 to 3.15 Å) and 3.9 Li–O (1.92 Å) bonds per nm², for the two new faces together.", "The slab is bare and stoichiometric. A learned potential (PET-OMat) chose its cut and starting positions, from which r²SCAN relaxed it, with its middle held. A reconstruction may have been missed.", "The remaining notes are on the crystal's structure and ground state.", "The gap in r²SCAN is typically 20 to 30% too narrow, by our tests."], "values": {"surface_energy_J_per_m2": 0.38, "ionisation_energy_eV": 4.12, "electron_affinity_eV": -0.15, "ionisation_energy_hse06_eV": 4.91, "electron_affinity_hse06_eV": -0.38, "tensile_surface_stress_averaged_over_directions_N_per_m": 0.5, "outer_atoms_move_out_from_slab_middle_A": {"Li": -0.26}}, "structure": {"cell": {"a": 5.596, "b": 5.727, "c": 8.802, "alpha": 83.55, "beta": 74.19, "gamma": 85.35}, "sites": [["Rb", "2i", 0.0275, 0.1505, 0.2695], ["Rb", "2i", 0.2867, 0.7236, 0.0217], ["Li", "2i", 0.195, 0.5898, 0.4203], ["Li", "2i", 0.4273, 0.1836, 0.4392], ["Ge", "2i", 0.3556, 0.3148, 0.7235], ["O", "2i", 0.1327, 0.3595, 0.6103], ["O", "2i", 0.2285, 0.2015, 0.9179], ["O", "2i", 0.401, 0.8673, 0.3916], ["O", "2i", 0.4874, 0.4284, 0.2779]], "relaxed_in": "r²SCAN", "starting_structure": "a calculated one from the Materials Project", "slab": {"atoms": 54, "thickness_A": 15.6, "surface_cell": {"a": 5.73, "b": 9.05, "gamma": 86.6}}}, "ground_state": {"method": "r²SCAN", "program": "dft", "energy_above_hull_meV_per_atom": 0, "magnetic_order": "none"}, "notes_on_the_results": {"notes": ["The slab's lowest empty level lies 0.6 eV below the crystal's conduction band. It isn't counted as a state of the face, since it is bound by under 0.7 eV, if at all, and so probably spreads into the vacuum."]}, "run_times": {"this_property": ["The learned potential PET-OMat, first guess at the structure, which DFT may not use (18 atoms): 8 s on 4 vCPUs (AMD EPYC).", "The learned potential PET-OMat, screening and relaxations of candidate slabs, 3 runs (at most 128 atoms): from 74 s (1 face) to 10 min (16 faces) on 16 vCPUs, summing to 13 min.", "r²SCAN relaxation in a fixed cell, 8 runs (cell with vacuum): from 16 s (54 atoms, 6 k-points, 5 steps) to 62 s (54 atoms, 6 k-points, 7 steps) on 16 vCPUs, summing to 4.0 min.", "r²SCAN single point, 11 runs (cell with vacuum): from 12 s to 48 s (both of those: 54 atoms, 12 k-points) on 16 vCPUs, summing to 4.5 min.", "r²SCAN single point, 4 runs: from 19 s (18 atoms, 48 k-points) to 43 s (36 atoms, 6 k-points, cell with vacuum) on 4 vCPUs (Intel Xeon), summing to 1.8 min.", "r²SCAN single point with band energies, 4 runs (54 atoms, cell with vacuum): from 28 s (12 k-points, bands at 29 k-points) to 55 s (16 k-points, bands at 38 k-points) on 16 vCPUs, summing to 3.1 min.", "r²SCAN single point with band energies, 2 runs (18 atoms, bands at 1 k-point): 11 s (24 k-points) and 13 s (32 k-points) on 4 vCPUs (Intel Xeon).", "HSE06 single point with band energies (18 atoms, 24 k-points, bands at 1 k-point): 17 s on 16 vCPUs (Intel Xeon).", "HSE06 single point, 4 runs (36 atoms, cell with vacuum): from 54 s to 2.5 min (both of those: 6 k-points) on 16 vCPUs (Intel Xeon), summing to 5.9 min.", "Together these used 8.4 vCPU-hours.", "These runs were for 4 cuts of its faces together."]}}